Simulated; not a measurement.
{"formula": "UPo3", "space_group": "P2_1/m", "property": "electric field gradients and quadrupole couplings", "method": {"name": "r²SCAN+rVV10", "program": "dft", "known_error": "In our tests on 74 crystals, none a known magnet or with a U, 83 quadrupole couplings lay typically 10% from the measured ones, but small ones can be far off, and in four salts with nearly degenerate d orbitals Fe's Mössbauer splittings were mostly 1.6 to 3 times too large."}, "notes": ["The gradients are for atoms at rest. Vzz is the tensor's principal value of largest size. A site's number counts its element's sites in the structure's order.", "Spin–orbit coupling is left out, which can move the gradients at and beside U and Po. In our tests it moved some heavy elements' by next to nothing, and Bi's in Bi₂Se₃ by over half.", "We haven't compared a gradient at Po1, Po2 and Po3 with measurement, so the known error doesn't cover it.", "The gradients are those of the magnetic state, whose order, uneven filling of the orbitals or slight distortion can give a site a gradient or an asymmetry that the structure's symmetry forbids. Where it makes a site's atoms differ, the largest is given.", "The remaining notes are on the crystal's structure and ground state.", "One compound that might be among its lowest competing phases, U₁₁Po₂₀ (structure by analogy, space group P4, with 31 atoms in its primitive cell), went uncalculated, so the energy above the hull may be too low.", "Nearly all the compounds of Po from which the hull is built are copies of like elements' compounds, so a missing competing phase is likelier than usual.", "A partly filled 5f shell has several states in r²SCAN, and a calculation can end in one that is up to 0.1 eV per atom above the lowest, with another gap and another ranking of the magnetic orders. In our tests, r²SCAN's volumes for metals with moments on uranium ran from 4% too small to 7% too large.", "Without spin–orbit coupling, the gap in r²SCAN+rVV10 of a compound of Pb, Bi or Po can be far wider than the real one, as it is in PbTe and Bi₂Te₃.", "r²SCAN+rVV10 can choose the wrong magnetic order, or give one to a crystal that really has none."], "caution": "Some of these results are doubtful; see the notes after them.", "structure": {"cell": {"a": 6.386, "b": 4.319, "c": 10.656, "beta": 98.09}, "sites": [["U", "2e", 0.2193, 0.25, 0.3434], ["Po", "2e", 0.0607, 0.25, 0.8291], ["Po", "2e", 0.6049, 0.25, 0.8445], ["Po", "2e", 0.7352, 0.25, 0.4316]], "relaxed_in": "r²SCAN+rVV10", "starting_structure": "a guess, made by putting other elements into another crystal's structure, with its cell estimated from like compounds, by learned potentials and a fit to DFT's volumes"}, "values": {"sites": {"U": {"Vzz_1e21_V_per_m2": null}, "Po1": {"Vzz_1e21_V_per_m2": 146, "asymmetry": 0.02, "Vzz_axis": "at 12° to its shortest bond (to Po)"}, "Po2": {"Vzz_1e21_V_per_m2": 148, "asymmetry": 0.02, "Vzz_axis": "at 12° to its shortest bond (to Po)"}, "Po3": {"Vzz_1e21_V_per_m2": 3.42, "asymmetry": 0.18, "Vzz_axis": "at 68° to its shortest bond (to U)"}}}, "ground_state": {"method": "r²SCAN+rVV10", "program": "dft", "energy_above_hull_meV_per_atom": 80, "magnetic_order": "antiferromagnetic"}, "notes_on_the_results": {"notes": ["In 10²¹ V/m², Vzz comes out as +3.78 (asymmetry 0.86) at U. That isn't given as a value, since the f shell may be partly filled, and this calculation can't be relied on for which of its orbitals are filled.", "By Löwdin's projections, Po1's p orbital along the axis of Vzz holds 1.03 electrons, and the two across it 1.52 each on average; Po2's p orbital along the axis of Vzz holds 1.02 electrons, and the two across it 1.53 each on average; Po3's p orbital along the axis of Vzz holds 1.42 electrons, and the two across it 1.43 each on average. These counts move charge from anions to cations, so they compare only between sites with like neighbours, and to about 0.03 electron. In our tests such counts followed large changes of a gradient, but not always those of about 10%.", "Where the asymmetry is near 1, Vzz's sign and axis say little.", "The remaining notes are on the crystal's structure and ground state.", "The crystal lies 80 meV per atom above another structure of this formula, one built by analogy with a form of UTe₃, in space group Cmcm.", "The ground state's moments on uranium are the spins alone, without the orbital moments that spin–orbit coupling brings. The real moments on uranium, and their order, may be quite different, and in many such metals they vanish."]}, "run_times": {"this_property": ["r²SCAN+rVV10 single point with electric field gradients, with its SCF unconverged, 4 runs (16 atoms, spin-polarised): from 10 min (160 k-points) to 32 min (330 k-points) on 16 vCPUs (Intel Xeon), summing to 78 min.", "r²SCAN+rVV10 single point with electric field gradients (16 atoms, 330 k-points, spin-polarised): 63 min on 32 vCPUs (Intel Xeon).", "r²SCAN+rVV10 single point with electric field gradients (16 atoms, 160 k-points, spin-polarised): 51 min on 16 vCPUs (Intel Xeon).", "r²SCAN+rVV10 single point, with its SCF unconverged (16 atoms, 168 k-points, spin-polarised): 11 min on 16 vCPUs (Intel Xeon).", "r²SCAN+rVV10 single point (16 atoms, 168 k-points, spin-polarised): 17 min on 32 vCPUs (Intel Xeon).", "Together these used 80 vCPU-hours."]}}